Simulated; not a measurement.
{"material": "amorphous Ta₀.₇Mg₀.₃O₂.₀₅ on GaN", "family": "amorphous insulators on GaN and silicon carbide", "design": {"channel": "GaN", "host": "Ta", "guest": "Mg", "share": 0.3, "nitrogen": 0}, "what": "one periodic stack of amorphous Ta₀.₇Mg₀.₃O₂.₀₅ and GaN(0001), with two interfaces", "formula": "Ga120Mg11Ta26H18N120O85", "method": "Quenched from the melt with the learned potential PET-MAD, and partly relaxed in r²SCAN with the channel's inner planes held. The barriers use this stack's line-up, HSE06 edges for the channel, and dielectric-dependent PBE0 edges for the vibrating glass. The channel is two mirrored halves, whose backs are capped with hydrogen and face each other across a gap.", "check_against_measurements": {"summary": "Barriers for holes were compared with 18 photoemission values from three groups, mostly of simple oxides on GaN. A change of insulator within one group's values was 0.63 eV off, against 1.03 eV for predicting no change, but among the metal oxides alone it was hardly better than predicting no change. Barriers for electrons failed the same check (1.6 eV off, no better than no change), and oxynitrides, the interface's own dipole and the other properties are unchecked.", "properties": {"barrier for holes": {"bar": "missed, with an error in a change of 0.63 eV, where 0.5 was allowed and predicting no change gives 1.03", "least_change_taken_as_resolved": "0.65 eV"}}, "failed": {"barrier for electrons": "an error in a change of 1.63 eV, against a bar of 0.50 and 1.60 for predicting no change"}}, "known_limit": "Against 12 measured cases on GaN and SiC, ten of this method's conduction edges were within about 0.8 eV, as often high as low. MgO's was about 3 eV too low, and that of an oxide of Al and Ti 1.5 eV too high. So a change in the barrier for electrons between insulators was no better than predicting none.", "caveats": ["By our own rule, a cell is partly crystallised if its cations' strongest Bragg peak is over half a perfect crystal's. Glassy ones have 0.15 to 0.4 of it, and some lie between.", "The hybrid's gaps of these glasses can miss those of real films by about 2 eV either way. Silica's is 9.9 eV against a measured 8.9 (Afanas'ev and Stesmans, 2000), and MgO's barriers on GaN are 2.3 eV for holes and 0.1 for electrons, against a measured 1.2 and 2.8 (Supardan and colleagues, 2019)."], "against_photoemission": "This very pair wasn't compared. In the check's Ta₂O₅ on GaN, the insulator's conduction edge over the channel's valence edge is 0.78 eV above one group's measured value, and the barrier for holes is 0.44 eV above one group's measured value. This design may miss by another amount.", "quench_ps": 14.4, "partly_crystallised": false, "strongest_bragg_peak_of_the_cations": 0.265, "barriers_ev": {"electrons": 1.566, "holes": 1.246}, "r2scan_gap_at_one_k_point_ev": 2.359, "largest_force_left_ev_angstrom": 0.068, "structure_from_learned_potential": {"lattice_angstrom": [[9.567, 5.524, 0.0], [-9.567, 5.524, 0.0], [0.0, 0.0, 46.683]], "sites_fractional": [["Ga", 0.0022, 0.4968, 0.598], ["Ga", 0.1669, 0.8345, 0.6012], ["Ga", 0.9954, 0.9964, 0.6021], ["Ga", 0.1679, 0.3361, 0.6026], ["Ga", 0.3303, 0.668, 0.6001], ["Ga", 0.3333, 0.1693, 0.5996], ["Ga", 0.5066, 0.5051, 0.6023], ["Ga", 0.6651, 0.8346, 0.6018], ["Ga", 0.501, 0.0016, 0.6002], ["Ga", 0.6681, 0.3332, 0.5996], ["Ga", 0.8402, 0.6643, 0.602], ["Ga", 0.8352, 0.1639, 0.6012], ["N", 0.1643, 0.6689, 0.5862], ["N", 0.3327, 0.0012, 0.5867], ["N", 0.1636, 0.1669, 0.5886], ["N", 0.3375, 0.5017, 0.5883], ["N", 0.4985, 0.8333, 0.5874], ["N", 0.5013, 0.3368, 0.5878], ["N", 0.6736, 0.6698, 0.5886], ["N", 0.831, 0.9964, 0.5868], ["N", 0.6693, 0.1666, 0.5874], ["N", 0.8352, 0.4988, 0.5861], ["N", 0.0012, 0.8335, 0.5876], ["N", 0.0017, 0.3292, 0.5866], ["Ga", 0.1664, 0.6676, 0.5448], ["Ga", 0.3329, 0.9997, 0.5452], ["Ga", 0.1654, 0.1666, 0.546], ["Ga", 0.3339, 0.4998, 0.5459], ["Ga", 0.5002, 0.8333, 0.5454], ["Ga", 0.5003, 0.3343, 0.5455], ["Ga", 0.6681, 0.6675, 0.5462], ["Ga", 0.833, 0.9992, 0.5455], ["Ga", 0.6675, 0.1666, 0.5454], ["Ga", 0.8337, 0.5005, 0.5448], ["Ga", 0.0001, 0.8334, 0.5458], ["Ga", 0.0002, 0.3319, 0.5451], ["N", 0.0, 0.5, 0.5317], ["N", 0.1667, 0.8333, 0.5317], ["N", 0.0, 0.0, 0.5317], ["N", 0.1667, 0.3333, 0.5317], ["N", 0.3333, 0.6667, 0.5317], ["N", 0.3333, 0.1667, 0.5317], ["N", 0.5, 0.5, 0.5317], ["N", 0.6667, 0.8333, 0.5317], ["N", 0.5, 0.0, 0.5317], ["N", 0.6667, 0.3333, 0.5317], ["N", 0.8333, 0.6667, 0.5317], ["N", 0.8333, 0.1667, 0.5317], ["Ga", 0.0, 0.5, 0.4897], ["Ga", 0.1667, 0.8333, 0.4897], ["Ga", 0.0, 0.0, 0.4897], ["Ga", 0.1667, 0.3333, 0.4897], ["Ga", 0.3333, 0.6667, 0.4897], ["Ga", 0.3333, 0.1667, 0.4897], ["Ga", 0.5, 0.5, 0.4897], ["Ga", 0.6667, 0.8333, 0.4897], ["Ga", 0.5, 0.0, 0.4897], ["Ga", 0.6667, 0.3333, 0.4897], ["Ga", 0.8333, 0.6667, 0.4897], ["Ga", 0.8333, 0.1667, 0.4897], ["N", 0.1667, 0.6667, 0.476], ["N", 0.3333, 1.0, 0.476], ["N", 0.1667, 0.1667, 0.476], ["N", 0.3333, 0.5, 0.476], ["N", 0.5, 0.8333, 0.476], ["N", 0.5, 0.3333, 0.476], ["N", 0.6667, 0.6667, 0.476], ["N", 0.8333, 1.0, 0.476], ["N", 0.6667, 0.1667, 0.476], ["N", 0.8333, 0.5, 0.476], ["N", 0.0, 0.8333, 0.476], ["N", 1.0, 0.3333, 0.476], ["Ga", 0.1667, 0.6667, 0.4341], ["Ga", 0.3333, 1.0, 0.4341], ["Ga", 0.1667, 0.1667, 0.4341], ["Ga", 0.3333, 0.5, 0.4341], ["Ga", 0.5, 0.8333, 0.4341], ["Ga", 0.5, 0.3333, 0.4341], ["Ga", 0.6667, 0.6667, 0.4341], ["Ga", 0.8333, 1.0, 0.4341], ["Ga", 0.6667, 0.1667, 0.4341], ["Ga", 0.8333, 0.5, 0.4341], ["Ga", 0.0, 0.8333, 0.4341], ["Ga", 1.0, 0.3333, 0.4341], ["N", 0.0, 0.5, 0.4204], ["N", 0.1667, 0.8333, 0.4204], ["N", 0.0, 0.0, 0.4204], ["N", 0.1667, 0.3333, 0.4204], ["N", 0.3333, 0.6667, 0.4204], ["N", 0.3333, 0.1667, 0.4204], ["N", 0.5, 0.5, 0.4204], ["N", 0.6667, 0.8333, 0.4204], ["N", 0.5, 0.0, 0.4204], ["N", 0.6667, 0.3333, 0.4204], ["N", 0.8333, 0.6667, 0.4204], ["N", 0.8333, 0.1667, 0.4204], ["Ga", 0.0, 0.5, 0.3785], ["Ga", 0.1667, 0.8333, 0.3785], ["Ga", 0.0, 0.0, 0.3785], ["Ga", 0.1667, 0.3333, 0.3785], ["Ga", 0.3333, 0.6667, 0.3785], ["Ga", 0.3333, 0.1667, 0.3785], ["Ga", 0.5, 0.5, 0.3785], ["Ga", 0.6667, 0.8333, 0.3785], ["Ga", 0.5, 0.0, 0.3785], ["Ga", 0.6667, 0.3333, 0.3785], ["Ga", 0.8333, 0.6667, 0.3785], ["Ga", 0.8333, 0.1667, 0.3785], ["N", 0.1667, 0.6667, 0.3648], ["N", 0.3333, 1.0, 0.3648], ["N", 0.1667, 0.1667, 0.3648], ["N", 0.3333, 0.5, 0.3648], ["N", 0.5, 0.8333, 0.3648], ["N", 0.5, 0.3333, 0.3648], ["N", 0.6667, 0.6667, 0.3648], ["N", 0.8333, 1.0, 0.3648], ["N", 0.6667, 0.1667, 0.3648], ["N", 0.8333, 0.5, 0.3648], ["N", 0.0, 0.8333, 0.3648], ["N", 1.0, 0.3333, 0.3648], ["H", 0.3333, 1.0, 0.3429], ["H", 0.1667, 0.1667, 0.3429], ["H", 0.3333, 0.5, 0.3429], ["H", 0.5, 0.8333, 0.3429], ["H", 0.6667, 0.6667, 0.3429], ["H", 0.6667, 0.1667, 0.3429], ["H", 0.8333, 0.5, 0.3429], ["H", 0.0, 0.8333, 0.3429], ["H", 1.0, 0.3333, 0.3429], ["Ga", 0.0042, 0.5025, 0.0019], ["Ga", 0.1695, 0.8347, 0.9996], ["Ga", 0.0023, 0.0008, 0.9989], ["Ga", 0.1695, 0.3329, 0.0028], ["Ga", 0.3346, 0.6655, 0.9997], ["Ga", 0.3323, 0.164, 0.9994], ["Ga", 0.5023, 0.5031, 0.0016], ["Ga", 0.6667, 0.831, 0.9992], ["Ga", 0.4984, 0.9993, 0.9989], ["Ga", 0.6671, 0.3333, 0.0006], ["Ga", 0.8329, 0.6665, 0.0017], ["Ga", 0.8346, 0.1651, 0.0006], ["N", 0.1693, 0.6682, 0.0138], ["N", 0.3347, 0.9996, 0.0142], ["N", 0.1671, 0.1637, 0.0141], ["N", 0.3356, 0.5022, 0.0153], ["N", 0.5011, 0.8342, 0.0129], ["N", 0.4998, 0.3325, 0.0129], ["N", 0.6681, 0.6685, 0.0152], ["N", 0.8343, 0.9986, 0.0128], ["N", 0.6661, 0.1647, 0.0132], ["N", 0.8349, 0.4998, 0.0141], ["N", 0.002, 0.8342, 0.013], ["N", 0.0006, 0.333, 0.0143], ["Ga", 0.1678, 0.6675, 0.0556], ["Ga", 0.3338, 0.9999, 0.0555], ["Ga", 0.1669, 0.1656, 0.0557], ["Ga", 0.3341, 0.5011, 0.0563], ["Ga", 0.5003, 0.8336, 0.055], ["Ga", 0.4996, 0.3329, 0.0553], ["Ga", 0.6667, 0.6673, 0.0562], ["Ga", 0.8334, 0.9993, 0.0551], ["Ga", 0.666, 0.1657, 0.0553], ["Ga", 0.8334, 0.5, 0.0559], ["Ga", 0.0009, 0.834, 0.0552], ["Ga", 1.0, 0.3331, 0.056], ["N", 0.0, 0.5, 0.0693], ["N", 0.1667, 0.8333, 0.0693], ["N", 0.0, 0.0, 0.0693], ["N", 0.1667, 0.3333, 0.0693], ["N", 0.3333, 0.6667, 0.0693], ["N", 0.3333, 0.1667, 0.0693], ["N", 0.5, 0.5, 0.0693], ["N", 0.6667, 0.8333, 0.0693], ["N", 0.5, 0.0, 0.0693], ["N", 0.6667, 0.3333, 0.0693], ["N", 0.8333, 0.6667, 0.0693], ["N", 0.8333, 0.1667, 0.0693], ["Ga", 0.0, 0.5, 0.1113], ["Ga", 0.1667, 0.8333, 0.1113], ["Ga", 0.0, 0.0, 0.1113], ["Ga", 0.1667, 0.3333, 0.1113], ["Ga", 0.3333, 0.6667, 0.1113], ["Ga", 0.3333, 0.1667, 0.1113], ["Ga", 0.5, 0.5, 0.1113], ["Ga", 0.6667, 0.8333, 0.1113], ["Ga", 0.5, 0.0, 0.1113], ["Ga", 0.6667, 0.3333, 0.1113], ["Ga", 0.8333, 0.6667, 0.1113], ["Ga", 0.8333, 0.1667, 0.1113], ["N", 0.1667, 0.6667, 0.125], ["N", 0.3333, 1.0, 0.125], ["N", 0.1667, 0.1667, 0.125], ["N", 0.3333, 0.5, 0.125], ["N", 0.5, 0.8333, 0.125], ["N", 0.5, 0.3333, 0.125], ["N", 0.6667, 0.6667, 0.125], ["N", 0.8333, 1.0, 0.125], ["N", 0.6667, 0.1667, 0.125], ["N", 0.8333, 0.5, 0.125], ["N", 0.0, 0.8333, 0.125], ["N", 1.0, 0.3333, 0.125], ["Ga", 0.1667, 0.6667, 0.1669], ["Ga", 0.3333, 1.0, 0.1669], ["Ga", 0.1667, 0.1667, 0.1669], ["Ga", 0.3333, 0.5, 0.1669], ["Ga", 0.5, 0.8333, 0.1669], ["Ga", 0.5, 0.3333, 0.1669], ["Ga", 0.6667, 0.6667, 0.1669], ["Ga", 0.8333, 1.0, 0.1669], ["Ga", 0.6667, 0.1667, 0.1669], ["Ga", 0.8333, 0.5, 0.1669], ["Ga", 0.0, 0.8333, 0.1669], ["Ga", 1.0, 0.3333, 0.1669], ["N", 0.0, 0.5, 0.1806], ["N", 0.1667, 0.8333, 0.1806], ["N", 0.0, 0.0, 0.1806], ["N", 0.1667, 0.3333, 0.1806], ["N", 0.3333, 0.6667, 0.1806], ["N", 0.3333, 0.1667, 0.1806], ["N", 0.5, 0.5, 0.1806], ["N", 0.6667, 0.8333, 0.1806], ["N", 0.5, 0.0, 0.1806], ["N", 0.6667, 0.3333, 0.1806], ["N", 0.8333, 0.6667, 0.1806], ["N", 0.8333, 0.1667, 0.1806], ["Ga", 0.0, 0.5, 0.2225], ["Ga", 0.1667, 0.8333, 0.2225], ["Ga", 0.0, 0.0, 0.2225], ["Ga", 0.1667, 0.3333, 0.2225], ["Ga", 0.3333, 0.6667, 0.2225], ["Ga", 0.3333, 0.1667, 0.2225], ["Ga", 0.5, 0.5, 0.2225], ["Ga", 0.6667, 0.8333, 0.2225], ["Ga", 0.5, 0.0, 0.2225], ["Ga", 0.6667, 0.3333, 0.2225], ["Ga", 0.8333, 0.6667, 0.2225], ["Ga", 0.8333, 0.1667, 0.2225], ["N", 0.1667, 0.6667, 0.2362], ["N", 0.3333, 1.0, 0.2362], ["N", 0.1667, 0.1667, 0.2362], ["N", 0.3333, 0.5, 0.2362], ["N", 0.5, 0.8333, 0.2362], ["N", 0.5, 0.3333, 0.2362], ["N", 0.6667, 0.6667, 0.2362], ["N", 0.8333, 1.0, 0.2362], ["N", 0.6667, 0.1667, 0.2362], ["N", 0.8333, 0.5, 0.2362], ["N", 0.0, 0.8333, 0.2362], ["N", 1.0, 0.3333, 0.2362], ["H", 0.3333, 1.0, 0.2581], ["H", 0.1667, 0.1667, 0.2581], ["H", 0.3333, 0.5, 0.2581], ["H", 0.5, 0.8333, 0.2581], ["H", 0.6667, 0.6667, 0.2581], ["H", 0.6667, 0.1667, 0.2581], ["H", 0.8333, 0.5, 0.2581], ["H", 0.0, 0.8333, 0.2581], ["H", 1.0, 0.3333, 0.2581], ["Ta", 0.8353, 0.0038, 0.667], ["O", 0.186, 0.4018, 0.6964], ["O", 0.3295, 0.1255, 0.961], ["O", 0.1126, 0.3282, 0.8521], ["Ta", 0.6678, 0.1642, 0.7057], ["O", 0.3311, 0.629, 0.7378], ["O", 0.2051, 0.694, 0.8413], ["O", 0.6953, 0.3378, 0.9609], ["O", 0.6545, 0.8145, 0.9596], ["O", 0.9752, 0.4584, 0.8488], ["O", 0.4792, 0.9833, 0.9587], ["Mg", 0.9804, 0.8216, 0.6652], ["O", 0.918, 0.1768, 0.8026], ["O", 0.1985, 0.4837, 0.9148], ["Ta", 0.3273, 0.988, 0.9368], ["O", 0.573, 0.9056, 0.8991], ["Mg", 0.6174, 0.2609, 0.7645], ["O", 0.9673, 0.9669, 0.641], ["Ta", 0.583, 0.6779, 0.6691], ["O", 0.3154, 0.829, 0.9142], ["O", 0.1763, 0.8645, 0.642], ["O", 0.5865, 0.6897, 0.7688], ["O", 0.6542, 0.7146, 0.866], ["Mg", 0.9404, 0.1399, 0.8606], ["O", 0.5784, 0.2779, 0.7195], ["Mg", 0.5382, 0.0382, 0.8769], ["O", 0.048, 0.5543, 0.6861], ["O", 0.0332, 0.2765, 0.7492], ["O", 0.5621, 0.5908, 0.7065], ["O", 0.4714, 0.1533, 0.9057], ["Ta", 0.7184, 0.6312, 0.7757], ["O", 0.3886, 0.6247, 0.6802], ["Mg", 0.1909, 0.8074, 0.8806], ["O", 0.3592, 0.3156, 0.7024], ["O", 0.3299, 0.6527, 0.9598], ["Ta", 0.7127, 0.1028, 0.8146], ["O", 0.1858, 0.8344, 0.9602], ["O", 0.4196, 0.107, 0.756], ["O", 0.746, 0.1991, 0.7419], ["Ta", 0.2756, 0.099, 0.7836], ["O", 0.8837, 0.6457, 0.6405], ["O", 0.2155, 0.1263, 0.7446], ["O", 0.6563, 0.5915, 0.8178], ["Ta", 0.0066, 0.9801, 0.9205], ["O", 0.1068, 0.0818, 0.7989], ["O", 0.3475, 0.9577, 0.8578], ["Ta", 0.889, 0.5019, 0.8761], ["O", 0.0158, 0.1208, 0.8983], ["O", 0.8967, 0.6735, 0.8581], ["O", 0.5453, 0.5428, 0.6421], ["Ta", 0.3662, 0.4921, 0.716], ["O", 0.3664, 0.7511, 0.7926], ["Mg", 0.1657, 0.647, 0.9337], ["O", 0.1601, 0.9569, 0.9101], ["O", 0.5219, 0.0431, 0.8096], ["Ta", 0.8026, 0.7518, 0.8405], ["O", 0.999, 0.462, 0.6375], ["Ta", 0.3503, 0.8714, 0.8225], ["Ta", 0.1766, 0.5141, 0.6644], ["Ta", 0.392, 0.6128, 0.7744], ["O", 0.8686, 0.7936, 0.7999], ["O", 0.4532, 0.0543, 0.6945], ["O", 0.8601, 0.6806, 0.7475], ["O", 0.0037, 0.5008, 0.9608], ["Ta", 0.3271, 0.4802, 0.9394], ["O", 0.6825, 0.3897, 0.8716], ["Ta", 0.5057, 0.7409, 0.8762], ["O", 0.1775, 0.3572, 0.6426], ["O", 0.052, 0.7898, 0.7027], ["O", 0.6964, 0.36, 0.6383], ["O", 0.2411, 0.9268, 0.8001], ["Ta", 0.3348, 0.0194, 0.6584], ["O", 0.7014, 0.018, 0.6924], ["Ta", 0.946, 0.3453, 0.77], ["O", 0.6404, 0.8362, 0.6417], ["O", 0.8502, 0.3517, 0.9051], ["O", 0.4022, 0.2488, 0.8034], ["O", 0.842, 0.1302, 0.6395], ["O", 0.3302, 0.1693, 0.6399], ["O", 0.8975, 0.9804, 0.7556], ["O", 0.0345, 0.6317, 0.8999], ["Mg", 0.4596, 0.4225, 0.8231], ["O", 0.4961, 0.8424, 0.8454], ["Mg", 0.0394, 0.1217, 0.731], ["O", 0.2341, 0.06, 0.6889], ["Mg", 0.4975, 0.8288, 0.9382], ["O", 0.899, 0.9491, 0.8436], ["O", 0.3669, 0.4383, 0.7548], ["O", 0.7428, 0.1256, 0.854], ["Ta", 0.8488, 0.3424, 0.9446], ["O", 0.3623, 0.3567, 0.9153], ["Ta", 0.5171, 0.3408, 0.894], ["O", 0.7809, 0.8052, 0.6794], ["O", 0.7107, 0.9371, 0.8038], ["Mg", 0.1934, 0.2233, 0.6717], ["Ta", 0.3758, 0.1634, 0.7185], ["O", 0.9962, 0.1057, 0.6896], ["O", 0.4179, 0.3542, 0.863], ["Ta", 0.6781, 0.6697, 0.9377], ["Ta", 0.8535, 0.4717, 0.6599], ["O", 0.088, 0.4653, 0.7967], ["O", 0.8003, 0.3004, 0.6833], ["O", 0.8027, 0.6618, 0.963], ["O", 0.8001, 0.5375, 0.6937], ["O", 0.7643, 0.2757, 0.7933], ["O", 0.497, 0.6542, 0.9166], ["O", 0.4811, 0.0176, 0.6388], ["O", 0.3345, 0.5732, 0.8649], ["O", 0.5097, 0.5292, 0.9625], ["O", 0.6451, 0.4472, 0.7717], ["O", 0.3336, 0.5032, 0.8108], ["Ta", 0.9467, 0.6219, 0.7196], ["Ta", 0.1749, 0.503, 0.8339], ["O", 0.6419, 0.5092, 0.9149], ["O", 0.8331, 0.8176, 0.9143], ["O", 0.0097, 0.0137, 0.9592], ["O", 0.9657, 0.4963, 0.7471], ["Ta", 0.9101, 0.9974, 0.7936], ["Mg", 0.2531, 0.3753, 0.8821], ["O", 0.8463, 0.189, 0.9606], ["O", 0.276, 0.6532, 0.6374], ["O", 0.2036, 0.3472, 0.9648]]}, "structure_after_r2scan": {"lattice_angstrom": [[9.567, 5.524, 0.0], [-9.567, 5.524, 0.0], [0.0, 0.0, 46.683]], "sites_fractional": [["Ga", 0.9986, 0.4954, 0.5987], ["Ga", 0.1635, 0.8326, 0.6008], ["Ga", 0.992, 0.9941, 0.6019], ["Ga", 0.1655, 0.3351, 0.6026], ["Ga", 0.3274, 0.6669, 0.6001], ["Ga", 0.331, 0.168, 0.5994], ["Ga", 0.5042, 0.5042, 0.6026], ["Ga", 0.6626, 0.8328, 0.6014], ["Ga", 0.4981, 0.0008, 0.6008], ["Ga", 0.6657, 0.332, 0.6], ["Ga", 0.8375, 0.6617, 0.6027], ["Ga", 0.833, 0.1628, 0.6009], ["N", 0.161, 0.6668, 0.5862], ["N", 0.3302, 0.9998, 0.5866], ["N", 0.1608, 0.1656, 0.5885], ["N", 0.3354, 0.501, 0.5884], ["N", 0.4957, 0.8327, 0.5875], ["N", 0.4994, 0.3361, 0.5878], ["N", 0.6714, 0.668, 0.5887], ["N", 0.8286, 0.9952, 0.5865], ["N", 0.6665, 0.1653, 0.5875], ["N", 0.8327, 0.4972, 0.5862], ["N", 0.9978, 0.8312, 0.5876], ["N", 0.9997, 0.3291, 0.5866], ["Ga", 0.1658, 0.6672, 0.5449], ["Ga", 0.3327, 0.9995, 0.5452], ["Ga", 0.1649, 0.1664, 0.5461], ["Ga", 0.3337, 0.4997, 0.5461], ["Ga", 0.4997, 0.8335, 0.5456], ["Ga", 0.5002, 0.3344, 0.5456], ["Ga", 0.668, 0.6672, 0.5463], ["Ga", 0.8328, 0.9992, 0.5454], ["Ga", 0.667, 0.1664, 0.5456], ["Ga", 0.8335, 0.5004, 0.5451], ["Ga", 0.9995, 0.8329, 0.5459], ["Ga", 0.0001, 0.3322, 0.5452], ["N", 0.0, 0.5, 0.5317], ["N", 0.1667, 0.8333, 0.5317], ["N", 0.0, 0.0, 0.5317], ["N", 0.1667, 0.3333, 0.5317], ["N", 0.3333, 0.6667, 0.5317], ["N", 0.3333, 0.1667, 0.5317], ["N", 0.5, 0.5, 0.5317], ["N", 0.6667, 0.8333, 0.5317], ["N", 0.5, 0.0, 0.5317], ["N", 0.6667, 0.3333, 0.5317], ["N", 0.8333, 0.6667, 0.5317], ["N", 0.8333, 0.1667, 0.5317], ["Ga", 0.0, 0.5, 0.4897], ["Ga", 0.1667, 0.8333, 0.4897], ["Ga", 0.0, 0.0, 0.4897], ["Ga", 0.1667, 0.3333, 0.4897], ["Ga", 0.3333, 0.6667, 0.4897], ["Ga", 0.3333, 0.1667, 0.4897], ["Ga", 0.5, 0.5, 0.4897], ["Ga", 0.6667, 0.8333, 0.4897], ["Ga", 0.5, 0.0, 0.4897], ["Ga", 0.6667, 0.3333, 0.4897], ["Ga", 0.8333, 0.6667, 0.4897], ["Ga", 0.8333, 0.1667, 0.4897], ["N", 0.1667, 0.6667, 0.476], ["N", 0.3333, 1.0, 0.476], ["N", 0.1667, 0.1667, 0.476], ["N", 0.3333, 0.5, 0.476], ["N", 0.5, 0.8333, 0.476], ["N", 0.5, 0.3333, 0.476], ["N", 0.6667, 0.6667, 0.476], ["N", 0.8333, 1.0, 0.476], ["N", 0.6667, 0.1667, 0.476], ["N", 0.8333, 0.5, 0.476], ["N", 0.0, 0.8333, 0.476], ["N", 1.0, 0.3333, 0.476], ["Ga", 0.1667, 0.6667, 0.4341], ["Ga", 0.3333, 1.0, 0.4341], ["Ga", 0.1667, 0.1667, 0.4341], ["Ga", 0.3333, 0.5, 0.4341], ["Ga", 0.5, 0.8333, 0.4341], ["Ga", 0.5, 0.3333, 0.4341], ["Ga", 0.6667, 0.6667, 0.4341], ["Ga", 0.8333, 1.0, 0.4341], ["Ga", 0.6667, 0.1667, 0.4341], ["Ga", 0.8333, 0.5, 0.4341], ["Ga", 0.0, 0.8333, 0.4341], ["Ga", 1.0, 0.3333, 0.4341], ["N", 0.0, 0.5, 0.4204], ["N", 0.1667, 0.8333, 0.4204], ["N", 0.0, 0.0, 0.4204], ["N", 0.1667, 0.3333, 0.4204], ["N", 0.3333, 0.6667, 0.4204], ["N", 0.3333, 0.1667, 0.4204], ["N", 0.5, 0.5, 0.4204], ["N", 0.6667, 0.8333, 0.4204], ["N", 0.5, 0.0, 0.4204], ["N", 0.6667, 0.3333, 0.4204], ["N", 0.8333, 0.6667, 0.4204], ["N", 0.8333, 0.1667, 0.4204], ["Ga", 0.0, 0.5, 0.3785], ["Ga", 0.1667, 0.8333, 0.3785], ["Ga", 0.0, 0.0, 0.3785], ["Ga", 0.1667, 0.3333, 0.3785], ["Ga", 0.3333, 0.6667, 0.3785], ["Ga", 0.3333, 0.1667, 0.3785], ["Ga", 0.5, 0.5, 0.3785], ["Ga", 0.6667, 0.8333, 0.3785], ["Ga", 0.5, 0.0, 0.3785], ["Ga", 0.6667, 0.3333, 0.3785], ["Ga", 0.8333, 0.6667, 0.3785], ["Ga", 0.8333, 0.1667, 0.3785], ["N", 0.1667, 0.6667, 0.3648], ["N", 0.3333, 1.0, 0.3648], ["N", 0.1667, 0.1667, 0.3648], ["N", 0.3333, 0.5, 0.3648], ["N", 0.5, 0.8333, 0.3648], ["N", 0.5, 0.3333, 0.3648], ["N", 0.6667, 0.6667, 0.3648], ["N", 0.8333, 1.0, 0.3648], ["N", 0.6667, 0.1667, 0.3648], ["N", 0.8333, 0.5, 0.3648], ["N", 0.0, 0.8333, 0.3648], ["N", 1.0, 0.3333, 0.3648], ["H", 0.3333, 1.0, 0.3429], ["H", 0.1667, 0.1667, 0.3429], ["H", 0.3333, 0.5, 0.3429], ["H", 0.5, 0.8333, 0.3429], ["H", 0.6667, 0.6667, 0.3429], ["H", 0.6667, 0.1667, 0.3429], ["H", 0.8333, 0.5, 0.3429], ["H", 0.0, 0.8333, 0.3429], ["H", 1.0, 0.3333, 0.3429], ["Ga", 0.0053, 0.5042, 0.0017], ["Ga", 0.171, 0.8364, 0.9991], ["Ga", 0.0037, 0.003, 0.9985], ["Ga", 0.1713, 0.3348, 0.0028], ["Ga", 0.3358, 0.6673, 0.9999], ["Ga", 0.3333, 0.1654, 0.9993], ["Ga", 0.5041, 0.5053, 0.0014], ["Ga", 0.6681, 0.8331, 0.9992], ["Ga", 0.4997, 0.001, 0.9989], ["Ga", 0.669, 0.3351, 0.9999], ["Ga", 0.8345, 0.6687, 0.0013], ["Ga", 0.8363, 0.1671, 0.0001], ["N", 0.1703, 0.6698, 0.0137], ["N", 0.3359, 0.001, 0.0141], ["N", 0.1684, 0.1653, 0.014], ["N", 0.3376, 0.5042, 0.0153], ["N", 0.5024, 0.8359, 0.013], ["N", 0.5016, 0.3342, 0.0126], ["N", 0.67, 0.6705, 0.0151], ["N", 0.836, 0.0009, 0.0126], ["N", 0.6678, 0.1667, 0.013], ["N", 0.836, 0.5017, 0.0139], ["N", 0.0038, 0.8364, 0.0127], ["N", 0.0021, 0.3348, 0.0141], ["Ga", 0.1677, 0.6677, 0.0556], ["Ga", 0.3338, 0.9999, 0.0554], ["Ga", 0.1669, 0.1657, 0.0556], ["Ga", 0.3343, 0.5013, 0.0563], ["Ga", 0.5004, 0.8339, 0.055], ["Ga", 0.4998, 0.3331, 0.0551], ["Ga", 0.667, 0.6676, 0.0561], ["Ga", 0.8337, 0.9997, 0.055], ["Ga", 0.6662, 0.166, 0.0551], ["Ga", 0.8334, 0.5003, 0.0557], ["Ga", 0.0011, 0.8343, 0.055], ["Ga", 0.0, 0.3334, 0.0559], ["N", 0.0, 0.5, 0.0693], ["N", 0.1667, 0.8333, 0.0693], ["N", 0.0, 0.0, 0.0693], ["N", 0.1667, 0.3333, 0.0693], ["N", 0.3333, 0.6667, 0.0693], ["N", 0.3333, 0.1667, 0.0693], ["N", 0.5, 0.5, 0.0693], ["N", 0.6667, 0.8333, 0.0693], ["N", 0.5, 0.0, 0.0693], ["N", 0.6667, 0.3333, 0.0693], ["N", 0.8333, 0.6667, 0.0693], ["N", 0.8333, 0.1667, 0.0693], ["Ga", 0.0, 0.5, 0.1113], ["Ga", 0.1667, 0.8333, 0.1113], ["Ga", 0.0, 0.0, 0.1113], ["Ga", 0.1667, 0.3333, 0.1113], ["Ga", 0.3333, 0.6667, 0.1113], ["Ga", 0.3333, 0.1667, 0.1113], ["Ga", 0.5, 0.5, 0.1113], ["Ga", 0.6667, 0.8333, 0.1113], ["Ga", 0.5, 0.0, 0.1113], ["Ga", 0.6667, 0.3333, 0.1113], ["Ga", 0.8333, 0.6667, 0.1113], ["Ga", 0.8333, 0.1667, 0.1113], ["N", 0.1667, 0.6667, 0.125], ["N", 0.3333, 1.0, 0.125], ["N", 0.1667, 0.1667, 0.125], ["N", 0.3333, 0.5, 0.125], ["N", 0.5, 0.8333, 0.125], ["N", 0.5, 0.3333, 0.125], ["N", 0.6667, 0.6667, 0.125], ["N", 0.8333, 1.0, 0.125], ["N", 0.6667, 0.1667, 0.125], ["N", 0.8333, 0.5, 0.125], ["N", 0.0, 0.8333, 0.125], ["N", 1.0, 0.3333, 0.125], ["Ga", 0.1667, 0.6667, 0.1669], ["Ga", 0.3333, 1.0, 0.1669], ["Ga", 0.1667, 0.1667, 0.1669], ["Ga", 0.3333, 0.5, 0.1669], ["Ga", 0.5, 0.8333, 0.1669], ["Ga", 0.5, 0.3333, 0.1669], ["Ga", 0.6667, 0.6667, 0.1669], ["Ga", 0.8333, 1.0, 0.1669], ["Ga", 0.6667, 0.1667, 0.1669], ["Ga", 0.8333, 0.5, 0.1669], ["Ga", 0.0, 0.8333, 0.1669], ["Ga", 1.0, 0.3333, 0.1669], ["N", 0.0, 0.5, 0.1806], ["N", 0.1667, 0.8333, 0.1806], ["N", 0.0, 0.0, 0.1806], ["N", 0.1667, 0.3333, 0.1806], ["N", 0.3333, 0.6667, 0.1806], ["N", 0.3333, 0.1667, 0.1806], ["N", 0.5, 0.5, 0.1806], ["N", 0.6667, 0.8333, 0.1806], ["N", 0.5, 0.0, 0.1806], ["N", 0.6667, 0.3333, 0.1806], ["N", 0.8333, 0.6667, 0.1806], ["N", 0.8333, 0.1667, 0.1806], ["Ga", 0.0, 0.5, 0.2225], ["Ga", 0.1667, 0.8333, 0.2225], ["Ga", 0.0, 0.0, 0.2225], ["Ga", 0.1667, 0.3333, 0.2225], ["Ga", 0.3333, 0.6667, 0.2225], ["Ga", 0.3333, 0.1667, 0.2225], ["Ga", 0.5, 0.5, 0.2225], ["Ga", 0.6667, 0.8333, 0.2225], ["Ga", 0.5, 0.0, 0.2225], ["Ga", 0.6667, 0.3333, 0.2225], ["Ga", 0.8333, 0.6667, 0.2225], ["Ga", 0.8333, 0.1667, 0.2225], ["N", 0.1667, 0.6667, 0.2362], ["N", 0.3333, 1.0, 0.2362], ["N", 0.1667, 0.1667, 0.2362], ["N", 0.3333, 0.5, 0.2362], ["N", 0.5, 0.8333, 0.2362], ["N", 0.5, 0.3333, 0.2362], ["N", 0.6667, 0.6667, 0.2362], ["N", 0.8333, 1.0, 0.2362], ["N", 0.6667, 0.1667, 0.2362], ["N", 0.8333, 0.5, 0.2362], ["N", 0.0, 0.8333, 0.2362], ["N", 1.0, 0.3333, 0.2362], ["H", 0.3333, 1.0, 0.2581], ["H", 0.1667, 0.1667, 0.2581], ["H", 0.3333, 0.5, 0.2581], ["H", 0.5, 0.8333, 0.2581], ["H", 0.6667, 0.6667, 0.2581], ["H", 0.6667, 0.1667, 0.2581], ["H", 0.8333, 0.5, 0.2581], ["H", 0.0, 0.8333, 0.2581], ["H", 1.0, 0.3333, 0.2581], ["Ta", 0.8282, 0.0011, 0.6664], ["O", 0.1783, 0.4034, 0.6966], ["O", 0.3301, 0.1271, 0.9609], ["O", 0.1147, 0.3371, 0.8524], ["Ta", 0.641, 0.1432, 0.7034], ["O", 0.329, 0.6382, 0.738], ["O", 0.2088, 0.7046, 0.8419], ["O", 0.701, 0.3422, 0.9603], ["O", 0.6579, 0.8209, 0.9597], ["O", 0.98, 0.4676, 0.8471], ["O", 0.4822, 0.9873, 0.9587], ["Mg", 0.9669, 0.8137, 0.6653], ["O", 0.9232, 0.1898, 0.8036], ["O", 0.1967, 0.4824, 0.9156], ["Ta", 0.3321, 0.993, 0.9366], ["O", 0.5836, 0.9155, 0.8993], ["Mg", 0.614, 0.2606, 0.7607], ["O", 0.9564, 0.9596, 0.6405], ["Ta", 0.5745, 0.6775, 0.6692], ["O", 0.3206, 0.8331, 0.914], ["O", 0.1653, 0.8602, 0.6414], ["O", 0.5705, 0.6807, 0.7703], ["O", 0.6488, 0.7125, 0.8642], ["Mg", 0.9413, 0.1456, 0.8596], ["O", 0.563, 0.2711, 0.7161], ["Mg", 0.5453, 0.0448, 0.8764], ["O", 0.0415, 0.5542, 0.6866], ["O", 0.0155, 0.2789, 0.7484], ["O", 0.5516, 0.5914, 0.7072], ["O", 0.4722, 0.1561, 0.9065], ["Ta", 0.7052, 0.6246, 0.7754], ["O", 0.3796, 0.6245, 0.6798], ["Mg", 0.196, 0.8114, 0.8804], ["O", 0.3487, 0.3182, 0.7035], ["O", 0.333, 0.6576, 0.9601], ["Ta", 0.7164, 0.1193, 0.8135], ["O", 0.1897, 0.8352, 0.9599], ["O", 0.4107, 0.1146, 0.756], ["O", 0.6907, 0.1494, 0.7401], ["Ta", 0.2694, 0.1053, 0.7837], ["O", 0.8742, 0.6382, 0.6411], ["O", 0.2025, 0.1262, 0.7444], ["O", 0.6635, 0.5848, 0.8173], ["Ta", 0.0106, 0.9883, 0.9201], ["O", 0.0983, 0.085, 0.7986], ["O", 0.3516, 0.9675, 0.8584], ["Ta", 0.8935, 0.5072, 0.8754], ["O", 0.0313, 0.1341, 0.8971], ["O", 0.8997, 0.6785, 0.8579], ["O", 0.5363, 0.5413, 0.6425], ["Ta", 0.357, 0.4967, 0.717], ["O", 0.3673, 0.7612, 0.7936], ["Mg", 0.1681, 0.6538, 0.9342], ["O", 0.1607, 0.959, 0.9107], ["O", 0.5239, 0.0568, 0.8099], ["Ta", 0.803, 0.7542, 0.8401], ["O", 0.9899, 0.4575, 0.6381], ["Ta", 0.3536, 0.8846, 0.8226], ["Ta", 0.169, 0.5139, 0.6643], ["Ta", 0.3754, 0.6115, 0.7758], ["O", 0.8569, 0.7999, 0.7991], ["O", 0.4275, 0.0369, 0.6951], ["O", 0.854, 0.6796, 0.7483], ["O", 0.0061, 0.5041, 0.9607], ["Ta", 0.3302, 0.4864, 0.9398], ["O", 0.6853, 0.3956, 0.8721], ["Ta", 0.51, 0.7495, 0.8767], ["O", 0.1719, 0.3577, 0.6425], ["O", 0.0467, 0.7921, 0.7029], ["O", 0.6887, 0.3544, 0.6387], ["O", 0.2389, 0.9348, 0.8008], ["Ta", 0.3213, 0.0138, 0.6582], ["O", 0.6813, 0.0026, 0.689], ["Ta", 0.9652, 0.3661, 0.7733], ["O", 0.6347, 0.8316, 0.6409], ["O", 0.8558, 0.3558, 0.9044], ["O", 0.3911, 0.2531, 0.8041], ["O", 0.8383, 0.1294, 0.639], ["O", 0.3251, 0.1665, 0.6392], ["O", 0.8895, 0.985, 0.7552], ["O", 0.0383, 0.6346, 0.8995], ["Mg", 0.4632, 0.4263, 0.8245], ["O", 0.4957, 0.8484, 0.8462], ["Mg", 0.0294, 0.127, 0.7307], ["O", 0.2221, 0.0647, 0.6875], ["Mg", 0.5021, 0.8349, 0.9382], ["O", 0.8934, 0.9509, 0.8438], ["O", 0.3406, 0.435, 0.7559], ["O", 0.7444, 0.1364, 0.853], ["Ta", 0.8539, 0.3454, 0.944], ["O", 0.3664, 0.3621, 0.9162], ["Ta", 0.5189, 0.3453, 0.8945], ["O", 0.7737, 0.8032, 0.6795], ["O", 0.7076, 0.9521, 0.8029], ["Mg", 0.1851, 0.2276, 0.6727], ["Ta", 0.3616, 0.1624, 0.718], ["O", 0.9862, 0.1072, 0.6894], ["O", 0.4169, 0.3546, 0.864], ["Ta", 0.6826, 0.6772, 0.9376], ["Ta", 0.8428, 0.4612, 0.6616], ["O", 0.1284, 0.4893, 0.7949], ["O", 0.79, 0.2943, 0.6849], ["O", 0.8074, 0.6685, 0.9626], ["O", 0.7958, 0.5369, 0.6949], ["O", 0.7715, 0.2892, 0.7894], ["O", 0.4996, 0.6615, 0.9168], ["O", 0.4716, 0.0161, 0.6392], ["O", 0.3327, 0.5813, 0.8674], ["O", 0.5143, 0.5362, 0.9625], ["O", 0.6261, 0.4416, 0.7688], ["O", 0.3493, 0.5175, 0.8144], ["Ta", 0.9444, 0.6254, 0.7202], ["Ta", 0.1903, 0.5172, 0.8362], ["O", 0.6446, 0.518, 0.9146], ["O", 0.8358, 0.8275, 0.9139], ["O", 0.0134, 0.0186, 0.9588], ["O", 0.9668, 0.5041, 0.749], ["Ta", 0.9032, 0.0007, 0.793], ["Mg", 0.2402, 0.3626, 0.8843], ["O", 0.8502, 0.1918, 0.9602], ["O", 0.2677, 0.6518, 0.637], ["O", 0.2086, 0.3512, 0.965]]}, "definitions": "The barrier for holes is the channel's valence edge less the insulator's, and that for electrons is the insulator's conduction edge less the channel's. By our own rule, the glass's valence edge passes over one filled level for every 20 anions, which in oxides usually puts it 0.2 to 0.7 eV under the highest, and with nitrogen can put it further. Its conduction edge passes over up to as many empty levels that are spread over fewer than ten atoms.", "run_times": ["r²SCAN and HSE06 on the channel's crystal (4 atoms): 11 s on 16 vCPUs (Intel Xeon).", "melt, quench and vibrations of the glass with PET-MAD, 6 runs (104 atoms): 2,149 to 2,491 s each on 4 vCPUs (AMD EPYC).", "r²SCAN relaxation of the glass in the DFT code, 6 runs (104 atoms): 191 to 600 s each on 16 vCPUs (AMD EPYC, Intel Xeon).", "levels of the glass in the DFT code, once with HSE06 and twice with dielectric-dependent PBE0, 6 runs (104 atoms): 211 to 455 s each on 16 vCPUs (AMD EPYC, Intel Xeon).", "melt and quench of the insulator on the channel with PET-MAD, 10 runs (290 atoms): 574 to 5,122 s each on 16 vCPUs (AMD EPYC, Intel Xeon).", "r²SCAN relaxation of the stack in the DFT code, 10 runs (380 atoms): 436 to 2,173 s each on 16 vCPUs (AMD EPYC, Intel Xeon)."]}